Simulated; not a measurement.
{"formula": "ZrB2", "space_group": "P6/mmm", "property": "dilute substitutional solute", "of": {"solute": "Cu"}, "method": {"name": "r²SCAN supercell, relaxed in a fixed cell and corrected for its strain", "program": "dft", "known_error": "In pure non-magnetic metals, plain r²SCAN missed 22 measured heats of solution by 0.13 eV on average and up to 0.5, 32 changes of volume by 0.6 Å³ and up to 3.8, with transition metals' the worst, and 18 bindings with a vacancy by 0.07 eV and up to 0.2, and all three heats at saturation were 0.3 to 0.7 eV too high; no compound was checked."}, "notes": ["One atom of Cu took the place of one of B or Zr in a supercell of 81 atoms that repeats every 9.5 Å, and the atoms were relaxed in the fixed cell. Each of two unlike sites was calculated.", "Only the kinds of vacancy beside the solute were calculated, and the host's commonest may be another."], "structure": {"cell": {"a": 3.168, "c": 3.551}, "sites": [["Zr", "1a", 0, 0, 0], ["B", "2d", "1/3", "2/3", 0.5]], "relaxed_in": "r²SCAN", "starting_structure": "a measured one from the Crystallography Open Database"}, "values": {"replaces": "B", "heat_of_solution_from_its_element_eV": 0.87, "chemical_potential_of_the_replaced_atom_for_that_heat_from_its_element_eV": -1.59, "heat_of_solution_at_saturation_eV": 1.14, "change_of_volume_Å3_per_solute_atom": 9.1, "strongest_binding_with_a_neighbouring_vacancy_eV": 0.38, "that_vacancy_is_of": "B"}, "ground_state": {"method": "r²SCAN", "program": "dft", "energy_above_hull_meV_per_atom": 0, "magnetic_order": "none"}, "notes_on_the_results": {"notes": ["Its heat of solution on B is 0.87 eV, counted from fcc Cu (space group Fm-3m). That is for the growth of the host that favours the solute most, with a chemical potential, counted from the element at 0 K, of −1.59 eV for B, in equilibrium with elemental Zr. The heat would be 1.78 eV on Zr, in the growth that favours each. So those differences needn't be site preferences. The Cu prefers the site of B to that of Zr by 4.10 eV where the host is grown poorest in B, and the site of Zr to that of B by 0.69 eV where it is poorest in Zr. At saturation the heat on B is 1.14 eV, with chemical potentials, counted from the elements at 0 K, of −0.18 eV for Cu and −1.50 eV for B, in equilibrium with solid Zr₇Cu₁₀ from the Materials Project and solid Zr₃Cu₈ from the Materials Project. The higher the heat at saturation, the less dissolves.", "With the Cu on B, relaxing moves the nearest atoms: 3 B by 0.14 Å outwards. The Cu stays on the site, and as nearest neighbours has 3 B at 1.97 Å. By the cell's stress and the host's bulk modulus, each atom of Cu would swell the crystal by 9.1 Å³, or 89% of a mean atom's volume. For the fixed cell's strain, 0.05 eV has been taken off its energy there. For a large misfit, larger cells changed the heats by up to 0.2 eV in our three tests, and may change them by more. The Cu has next to no moment.", "On Zr the Cu would change the volume by −2.3 Å³, ends 0.51 Å off the site, and has 6 B at 2.24 Å.", "Its binding energy with a vacancy of B at 1.83 Å is 0.38 eV, so they attract. There the Cu, which is on B, moves 0.31 Å towards the empty site, which is 17% of the way. That is counted from the solute and the vacancy in cells of their own, with every cell corrected for its strain.", "No site between the atoms was calculated. Each cell was relaxed again after the Cu, or a lone vacancy's neighbour, had been pushed 0.3 Å off its place, so that no symmetry could hold it. That lowered the cell's energy by 0.09 eV for the lone Cu on Zr, and the results above are for that form. A lower form may still have been missed. Zero-point motion and the entropy of vibrations are left out."]}, "run_times": {"this_property": ["Choice of a supercell: 4 s on 16 vCPUs (AMD EPYC).", "r²SCAN single point, 3 runs (3 atoms, 18×18×18 k-mesh): 7 to 8 s each on 4 vCPUs (AMD EPYC), summing to 22 s.", "r²SCAN single point, 11 runs: from 23 s (81 atoms, 3×3×3 k-mesh, spin-polarised) to 4.5 min (81 atoms, 6×6×6 k-mesh) on 16 vCPUs (AMD EPYC), summing to 14 min.", "r²SCAN relaxation in a fixed cell, 13 runs (3×3×3 k-mesh): from 14 s (81 atoms, 4 steps) to 78 s (81 atoms, 7 steps) on 16 vCPUs (AMD EPYC), summing to 8.6 min.", "Together these used 6.2 vCPU-hours.", "Its runs, timed or not, include those on the perfect crystal, but not any shared ones behind its elements' energies and its competing phases."]}}